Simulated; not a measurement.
{"formula": "ScIrPdZn", "space_group": "F-43m", "property": "plasma frequency and Fermi velocity", "method": {"name": "r²SCAN", "program": "The DFT code and BoltzTraP2 26.3.1", "known_error": "In our tests on 28 metals, its plasma frequencies missed the measured ones by 13% in the median and were mostly too high, most of all in the magnets Fe and FeSn, at 1.7 and 2.6 times the measured."}, "notes": ["BoltzTraP2 interpolated the bands from 120 irreducible k-points. The sums over the Fermi surface are at 300 K, without spin–orbit coupling. The plasma frequency is Drude's, unscreened. All electrons are taken to have one mean free path λ, which isn't calculated. Correlations that make electrons heavier are left out."], "values": {"plasma_frequency_eV": 4.16, "rms_fermi_velocity_1e5_m_per_s": 6.34, "resistivity_times_mean_free_path_1e-16_ohm_m2": 18.9}, "structure": {"cell": {"a": 6.255}, "sites": [["Sc", "4a", 0, 0, 0], ["Ir", "4c", 0.25, 0.25, 0.25], ["Pd", "4d", 0.75, 0.75, 0.75], ["Zn", "4b", 0.5, 0.5, 0.5]], "relaxed_in": "r²SCAN", "starting_structure": "a calculated one from the Alexandria database"}, "ground_state": {"method": "r²SCAN", "program": "dft", "energy_above_hull_meV_per_atom": 94, "magnetic_order": "none"}, "notes_on_the_results": {"notes": ["On their own k-mesh, these sums have 0.25 states per eV and atom at the Fermi level."]}, "run_times": {"this_property": ["r²SCAN single point with band energies, 3 runs (4 atoms, 9×9×9 k-mesh): from 4 s (bands at 56 k-points) to 22 s (bands at 320 k-points) on 4 vCPUs, summing to 41 s.", "BoltzTraP2, band interpolation and Boltzmann transport, 2 runs (4 atoms, 3 bands): 8 s (56 irreducible k-points) and 12 s (120 irreducible k-points) on 4 vCPUs (Intel Xeon).", "Together these used 4.1 vCPU-minutes."]}}